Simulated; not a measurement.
{"material": "amorphous Al₀.₉Ga₀.₁O₁.₅ on GaN", "family": "amorphous insulators on GaN and silicon carbide", "design": {"channel": "GaN", "host": "Al", "guest": "Ga", "share": 0.1, "nitrogen": 0}, "what": "one periodic stack of amorphous Al₀.₉Ga₀.₁O₁.₅ and GaN(0001), with two interfaces", "formula": "Al47Ga125H18N120O87", "method": "Quenched from the melt with the learned potential PET-MAD, and partly relaxed in r²SCAN with the channel's inner planes held. The barriers use this stack's line-up, HSE06 edges for the channel, and dielectric-dependent PBE0 edges for the vibrating glass. The channel is two mirrored halves, whose backs are capped with hydrogen and face each other across a gap.", "check_against_measurements": {"summary": "Barriers for holes were compared with 18 photoemission values from three groups, mostly of simple oxides on GaN. A change of insulator within one group's values was 0.63 eV off, against 1.03 eV for predicting no change, but among the metal oxides alone it was hardly better than predicting no change. Barriers for electrons failed the same check (1.6 eV off, no better than no change), and oxynitrides, the interface's own dipole and the other properties are unchecked.", "properties": {"barrier for holes": {"bar": "missed, with an error in a change of 0.63 eV, where 0.5 was allowed and predicting no change gives 1.03", "least_change_taken_as_resolved": "0.65 eV"}}, "failed": {"barrier for electrons": "an error in a change of 1.63 eV, against a bar of 0.50 and 1.60 for predicting no change"}}, "known_limit": "Against 12 measured cases on GaN and SiC, ten of this method's conduction edges were within about 0.8 eV, as often high as low. MgO's was about 3 eV too low, and that of an oxide of Al and Ti 1.5 eV too high. So a change in the barrier for electrons between insulators was no better than predicting none.", "caveats": ["By our own rule, a cell is partly crystallised if its cations' strongest Bragg peak is over half a perfect crystal's. Glassy ones have 0.15 to 0.4 of it, and some lie between.", "The hybrid's gaps of these glasses can miss those of real films by about 2 eV either way. Silica's is 9.9 eV against a measured 8.9 (Afanas'ev and Stesmans, 2000), and MgO's barriers on GaN are 2.3 eV for holes and 0.1 for electrons, against a measured 1.2 and 2.8 (Supardan and colleagues, 2019)."], "against_photoemission": "This very pair wasn't compared. In the check's Al₂O₃ on GaN, the insulator's conduction edge over the channel's valence edge is 0.13 eV above the median of 3 series of measurements (whose values span 0.8 eV), and the barrier for holes is within 0.1 eV of the median of 2 series of measurements (whose values span 0.8 eV). This design may miss by another amount.", "quench_ps": 13.8, "partly_crystallised": false, "strongest_bragg_peak_of_the_cations": 0.171, "barriers_ev": {"electrons": 1.82, "holes": 1.824}, "r2scan_gap_at_one_k_point_ev": 2.299, "largest_force_left_ev_angstrom": 0.096, "structure_from_learned_potential": {"lattice_angstrom": [[9.567, 5.524, 0.0], [-9.567, 5.524, 0.0], [0.0, 0.0, 45.571]], "sites_fractional": [["Ga", 0.9949, 0.4898, 0.6134], ["Ga", 0.1655, 0.827, 0.6129], ["Ga", 0.0027, 0.9969, 0.6154], ["Ga", 0.1648, 0.3286, 0.6139], ["Ga", 0.327, 0.6606, 0.616], ["Ga", 0.3362, 0.1569, 0.6154], ["Ga", 0.4894, 0.4899, 0.6165], ["Ga", 0.666, 0.8305, 0.6152], ["Ga", 0.4974, 0.9968, 0.6162], ["Ga", 0.6656, 0.3378, 0.6177], ["Ga", 0.8319, 0.6673, 0.6146], ["Ga", 0.8311, 0.1646, 0.6165], ["N", 0.1617, 0.6579, 0.6007], ["N", 0.333, 0.9927, 0.6002], ["N", 0.1713, 0.164, 0.6017], ["N", 0.3298, 0.497, 0.6011], ["N", 0.4969, 0.8282, 0.6024], ["N", 0.4978, 0.3297, 0.6017], ["N", 0.6587, 0.6591, 0.6027], ["N", 0.8342, 0.9983, 0.602], ["N", 0.6645, 0.168, 0.6031], ["N", 0.832, 0.5002, 0.6013], ["N", 0.9998, 0.8311, 0.6004], ["N", 0.9969, 0.3246, 0.6004], ["Ga", 0.1663, 0.6654, 0.5582], ["Ga", 0.3339, 0.9997, 0.558], ["Ga", 0.1677, 0.1662, 0.5587], ["Ga", 0.3334, 0.5, 0.5585], ["Ga", 0.4993, 0.8326, 0.5591], ["Ga", 0.5001, 0.3331, 0.559], ["Ga", 0.6651, 0.6653, 0.5591], ["Ga", 0.8339, 0.0003, 0.559], ["Ga", 0.6664, 0.1674, 0.5596], ["Ga", 0.8326, 0.4998, 0.5587], ["Ga", 1.0, 0.8333, 0.5581], ["Ga", 0.9994, 0.3317, 0.558], ["N", 0.0, 0.5, 0.5447], ["N", 0.1667, 0.8333, 0.5447], ["N", 0.0, 0.0, 0.5447], ["N", 0.1667, 0.3333, 0.5447], ["N", 0.3333, 0.6667, 0.5447], ["N", 0.3333, 0.1667, 0.5447], ["N", 0.5, 0.5, 0.5447], ["N", 0.6667, 0.8333, 0.5447], ["N", 0.5, 0.0, 0.5447], ["N", 0.6667, 0.3333, 0.5447], ["N", 0.8333, 0.6667, 0.5447], ["N", 0.8333, 0.1667, 0.5447], ["Ga", 0.0, 0.5, 0.5017], ["Ga", 0.1667, 0.8333, 0.5017], ["Ga", 0.0, 0.0, 0.5017], ["Ga", 0.1667, 0.3333, 0.5017], ["Ga", 0.3333, 0.6667, 0.5017], ["Ga", 0.3333, 0.1667, 0.5017], ["Ga", 0.5, 0.5, 0.5017], ["Ga", 0.6667, 0.8333, 0.5017], ["Ga", 0.5, 0.0, 0.5017], ["Ga", 0.6667, 0.3333, 0.5017], ["Ga", 0.8333, 0.6667, 0.5017], ["Ga", 0.8333, 0.1667, 0.5017], ["N", 0.1667, 0.6667, 0.4877], ["N", 0.3333, 1.0, 0.4877], ["N", 0.1667, 0.1667, 0.4877], ["N", 0.3333, 0.5, 0.4877], ["N", 0.5, 0.8333, 0.4877], ["N", 0.5, 0.3333, 0.4877], ["N", 0.6667, 0.6667, 0.4877], ["N", 0.8333, 1.0, 0.4877], ["N", 0.6667, 0.1667, 0.4877], ["N", 0.8333, 0.5, 0.4877], ["N", 0.0, 0.8333, 0.4877], ["N", 1.0, 0.3333, 0.4877], ["Ga", 0.1667, 0.6667, 0.4447], ["Ga", 0.3333, 1.0, 0.4447], ["Ga", 0.1667, 0.1667, 0.4447], ["Ga", 0.3333, 0.5, 0.4447], ["Ga", 0.5, 0.8333, 0.4447], ["Ga", 0.5, 0.3333, 0.4447], ["Ga", 0.6667, 0.6667, 0.4447], ["Ga", 0.8333, 1.0, 0.4447], ["Ga", 0.6667, 0.1667, 0.4447], ["Ga", 0.8333, 0.5, 0.4447], ["Ga", 0.0, 0.8333, 0.4447], ["Ga", 1.0, 0.3333, 0.4447], ["N", 0.0, 0.5, 0.4307], ["N", 0.1667, 0.8333, 0.4307], ["N", 0.0, 0.0, 0.4307], ["N", 0.1667, 0.3333, 0.4307], ["N", 0.3333, 0.6667, 0.4307], ["N", 0.3333, 0.1667, 0.4307], ["N", 0.5, 0.5, 0.4307], ["N", 0.6667, 0.8333, 0.4307], ["N", 0.5, 0.0, 0.4307], ["N", 0.6667, 0.3333, 0.4307], ["N", 0.8333, 0.6667, 0.4307], ["N", 0.8333, 0.1667, 0.4307], ["Ga", 0.0, 0.5, 0.3877], ["Ga", 0.1667, 0.8333, 0.3877], ["Ga", 0.0, 0.0, 0.3877], ["Ga", 0.1667, 0.3333, 0.3877], ["Ga", 0.3333, 0.6667, 0.3877], ["Ga", 0.3333, 0.1667, 0.3877], ["Ga", 0.5, 0.5, 0.3877], ["Ga", 0.6667, 0.8333, 0.3877], ["Ga", 0.5, 0.0, 0.3877], ["Ga", 0.6667, 0.3333, 0.3877], ["Ga", 0.8333, 0.6667, 0.3877], ["Ga", 0.8333, 0.1667, 0.3877], ["N", 0.1667, 0.6667, 0.3737], ["N", 0.3333, 1.0, 0.3737], ["N", 0.1667, 0.1667, 0.3737], ["N", 0.3333, 0.5, 0.3737], ["N", 0.5, 0.8333, 0.3737], ["N", 0.5, 0.3333, 0.3737], ["N", 0.6667, 0.6667, 0.3737], ["N", 0.8333, 1.0, 0.3737], ["N", 0.6667, 0.1667, 0.3737], ["N", 0.8333, 0.5, 0.3737], ["N", 0.0, 0.8333, 0.3737], ["N", 1.0, 0.3333, 0.3737], ["H", 0.3333, 1.0, 0.3513], ["H", 0.1667, 0.1667, 0.3513], ["H", 0.3333, 0.5, 0.3513], ["H", 0.5, 0.8333, 0.3513], ["H", 0.6667, 0.6667, 0.3513], ["H", 0.6667, 0.1667, 0.3513], ["H", 0.8333, 0.5, 0.3513], ["H", 0.0, 0.8333, 0.3513], ["H", 1.0, 0.3333, 0.3513], ["Ga", 0.0031, 0.5045, 0.0013], ["Ga", 0.17, 0.8377, 0.0001], ["Ga", 0.0043, 0.0018, 0.0015], ["Ga", 0.167, 0.3339, 0.9988], ["Ga", 0.3343, 0.6647, 0.001], ["Ga", 0.3417, 0.1645, 0.9992], ["Ga", 0.5075, 0.5001, 0.0013], ["Ga", 0.6707, 0.8342, 0.9999], ["Ga", 0.4999, 0.9944, 0.9988], ["Ga", 0.677, 0.3362, 0.9988], ["Ga", 0.8415, 0.6738, 0.0013], ["Ga", 0.8321, 0.1625, 0.0005], ["N", 0.1697, 0.6708, 0.0146], ["N", 0.339, 0.9993, 0.0144], ["N", 0.1749, 0.1707, 0.0128], ["N", 0.3358, 0.4962, 0.0134], ["N", 0.5027, 0.8305, 0.0142], ["N", 0.5067, 0.3322, 0.014], ["N", 0.6711, 0.6696, 0.0145], ["N", 0.836, 0.9991, 0.015], ["N", 0.6666, 0.1645, 0.013], ["N", 0.8362, 0.5037, 0.0143], ["N", 0.006, 0.838, 0.0155], ["N", 0.9996, 0.3325, 0.0138], ["Ga", 0.1671, 0.6679, 0.0572], ["Ga", 0.3343, 0.9999, 0.0569], ["Ga", 0.1686, 0.1678, 0.0564], ["Ga", 0.3334, 0.4991, 0.0567], ["Ga", 0.5005, 0.8333, 0.0568], ["Ga", 0.5009, 0.3327, 0.0567], ["Ga", 0.6674, 0.6675, 0.0572], ["Ga", 0.8334, 0.9995, 0.0573], ["Ga", 0.6661, 0.1663, 0.0564], ["Ga", 0.8332, 0.5002, 0.0571], ["Ga", 0.0011, 0.8339, 0.0576], ["Ga", 1.0, 0.333, 0.0568], ["N", 0.0, 0.5, 0.071], ["N", 0.1667, 0.8333, 0.071], ["N", 0.0, 0.0, 0.071], ["N", 0.1667, 0.3333, 0.071], ["N", 0.3333, 0.6667, 0.071], ["N", 0.3333, 0.1667, 0.071], ["N", 0.5, 0.5, 0.071], ["N", 0.6667, 0.8333, 0.071], ["N", 0.5, 0.0, 0.071], ["N", 0.6667, 0.3333, 0.071], ["N", 0.8333, 0.6667, 0.071], ["N", 0.8333, 0.1667, 0.071], ["Ga", 0.0, 0.5, 0.114], ["Ga", 0.1667, 0.8333, 0.114], ["Ga", 0.0, 0.0, 0.114], ["Ga", 0.1667, 0.3333, 0.114], ["Ga", 0.3333, 0.6667, 0.114], ["Ga", 0.3333, 0.1667, 0.114], ["Ga", 0.5, 0.5, 0.114], ["Ga", 0.6667, 0.8333, 0.114], ["Ga", 0.5, 0.0, 0.114], ["Ga", 0.6667, 0.3333, 0.114], ["Ga", 0.8333, 0.6667, 0.114], ["Ga", 0.8333, 0.1667, 0.114], ["N", 0.1667, 0.6667, 0.128], ["N", 0.3333, 1.0, 0.128], ["N", 0.1667, 0.1667, 0.128], ["N", 0.3333, 0.5, 0.128], ["N", 0.5, 0.8333, 0.128], ["N", 0.5, 0.3333, 0.128], ["N", 0.6667, 0.6667, 0.128], ["N", 0.8333, 1.0, 0.128], ["N", 0.6667, 0.1667, 0.128], ["N", 0.8333, 0.5, 0.128], ["N", 0.0, 0.8333, 0.128], ["N", 1.0, 0.3333, 0.128], ["Ga", 0.1667, 0.6667, 0.171], ["Ga", 0.3333, 1.0, 0.171], ["Ga", 0.1667, 0.1667, 0.171], ["Ga", 0.3333, 0.5, 0.171], ["Ga", 0.5, 0.8333, 0.171], ["Ga", 0.5, 0.3333, 0.171], ["Ga", 0.6667, 0.6667, 0.171], ["Ga", 0.8333, 1.0, 0.171], ["Ga", 0.6667, 0.1667, 0.171], ["Ga", 0.8333, 0.5, 0.171], ["Ga", 0.0, 0.8333, 0.171], ["Ga", 1.0, 0.3333, 0.171], ["N", 0.0, 0.5, 0.185], ["N", 0.1667, 0.8333, 0.185], ["N", 0.0, 0.0, 0.185], ["N", 0.1667, 0.3333, 0.185], ["N", 0.3333, 0.6667, 0.185], ["N", 0.3333, 0.1667, 0.185], ["N", 0.5, 0.5, 0.185], ["N", 0.6667, 0.8333, 0.185], ["N", 0.5, 0.0, 0.185], ["N", 0.6667, 0.3333, 0.185], ["N", 0.8333, 0.6667, 0.185], ["N", 0.8333, 0.1667, 0.185], ["Ga", 0.0, 0.5, 0.228], ["Ga", 0.1667, 0.8333, 0.228], ["Ga", 0.0, 0.0, 0.228], ["Ga", 0.1667, 0.3333, 0.228], ["Ga", 0.3333, 0.6667, 0.228], ["Ga", 0.3333, 0.1667, 0.228], ["Ga", 0.5, 0.5, 0.228], ["Ga", 0.6667, 0.8333, 0.228], ["Ga", 0.5, 0.0, 0.228], ["Ga", 0.6667, 0.3333, 0.228], ["Ga", 0.8333, 0.6667, 0.228], ["Ga", 0.8333, 0.1667, 0.228], ["N", 0.1667, 0.6667, 0.242], ["N", 0.3333, 1.0, 0.242], ["N", 0.1667, 0.1667, 0.242], ["N", 0.3333, 0.5, 0.242], ["N", 0.5, 0.8333, 0.242], ["N", 0.5, 0.3333, 0.242], ["N", 0.6667, 0.6667, 0.242], ["N", 0.8333, 1.0, 0.242], ["N", 0.6667, 0.1667, 0.242], ["N", 0.8333, 0.5, 0.242], ["N", 0.0, 0.8333, 0.242], ["N", 1.0, 0.3333, 0.242], ["H", 0.3333, 1.0, 0.2644], ["H", 0.1667, 0.1667, 0.2644], ["H", 0.3333, 0.5, 0.2644], ["H", 0.5, 0.8333, 0.2644], ["H", 0.6667, 0.6667, 0.2644], ["H", 0.6667, 0.1667, 0.2644], ["H", 0.8333, 0.5, 0.2644], ["H", 0.0, 0.8333, 0.2644], ["H", 1.0, 0.3333, 0.2644], ["O", 0.5251, 0.8462, 0.912], ["O", 0.8523, 0.3529, 0.8588], ["O", 0.2671, 0.8908, 0.821], ["O", 0.8794, 0.7697, 0.7622], ["Al", 0.463, 0.2157, 0.8833], ["O", 0.3487, 0.4802, 0.7129], ["Al", 0.6603, 0.9938, 0.6711], ["O", 0.004, 0.5172, 0.9613], ["O", 0.5783, 0.3754, 0.863], ["O", 0.9555, 0.4414, 0.6526], ["O", 0.9785, 0.3245, 0.7452], ["O", 0.3774, 0.342, 0.8032], ["Al", 0.6505, 0.9237, 0.7424], ["Al", 0.6436, 0.2208, 0.7903], ["O", 0.9127, 0.8331, 0.9102], ["Al", 0.8413, 0.4824, 0.6748], ["O", 0.3899, 0.1422, 0.6541], ["Al", 0.8977, 0.686, 0.8919], ["O", 0.6696, 0.8307, 0.9581], ["O", 0.6833, 0.852, 0.6562], ["O", 0.1712, 0.8894, 0.9615], ["O", 0.6976, 0.3533, 0.9574], ["O", 0.4958, 0.9571, 0.9585], ["Ga", 0.166, 0.5197, 0.7976], ["Al", 0.7009, 0.7335, 0.8424], ["O", 0.1287, 0.4757, 0.6971], ["O", 0.7095, 0.0917, 0.9062], ["Al", 0.8728, 0.2339, 0.8911], ["O", 0.1742, 0.2916, 0.7542], ["O", 0.648, 0.9684, 0.7074], ["Al", 0.5127, 0.2198, 0.7332], ["Al", 0.4216, 0.0247, 0.8378], ["O", 0.8364, 0.0033, 0.7486], ["O", 0.8085, 0.8642, 0.8134], ["Al", 0.1044, 0.159, 0.6756], ["Al", 0.0282, 0.892, 0.9407], ["O", 0.3467, 0.1662, 0.7531], ["O", 0.4651, 0.0932, 0.9092], ["O", 0.8991, 0.1555, 0.8582], ["O", 0.0103, 0.0236, 0.9607], ["O", 0.0412, 0.0031, 0.655], ["O", 0.5696, 0.494, 0.7594], ["O", 0.0771, 0.6188, 0.8016], ["O", 0.2083, 0.6648, 0.8559], ["O", 0.2811, 0.8353, 0.9153], ["Al", 0.023, 0.8234, 0.6767], ["Al", 0.3362, 0.9605, 0.6763], ["O", 0.4711, 0.8831, 0.7544], ["O", 0.1836, 0.8244, 0.653], ["Al", 0.9958, 0.1702, 0.7397], ["O", 0.9166, 0.5463, 0.7529], ["O", 0.5296, 0.35, 0.7088], ["O", 0.7462, 0.8741, 0.8712], ["O", 0.813, 0.1533, 0.6575], ["Al", 0.117, 0.735, 0.8323], ["Ga", 0.9999, 0.9389, 0.8173], ["Al", 0.6574, 0.9846, 0.9413], ["O", 0.427, 0.4406, 0.6561], ["O", 0.9977, 0.1919, 0.6999], ["O", 0.3569, 0.6652, 0.809], ["O", 0.0375, 0.0022, 0.8562], ["Al", 0.5518, 0.4447, 0.7969], ["Al", 0.1566, 0.9727, 0.877], ["O", 0.9951, 0.645, 0.6862], ["O", 0.2969, 0.7906, 0.6999], ["Al", 0.9837, 0.1556, 0.945], ["Al", 0.9141, 0.8979, 0.736], ["Al", 0.3583, 0.7465, 0.9319], ["Al", 0.9109, 0.2708, 0.8303], ["Al", 0.1184, 0.4756, 0.9399], ["O", 0.4688, 0.0923, 0.7998], ["O", 0.9644, 0.1326, 0.9077], ["O", 0.5923, 0.6319, 0.9101], ["Al", 0.3353, 0.8811, 0.7326], ["O", 0.1776, 0.9414, 0.6973], ["O", 0.4988, 0.9762, 0.657], ["O", 0.3002, 0.6328, 0.9619], ["O", 0.5557, 0.5004, 0.9622], ["O", 0.6099, 0.7669, 0.7631], ["Al", 0.1837, 0.4369, 0.7333], ["O", 0.2515, 0.573, 0.7595], ["O", 0.3231, 0.0846, 0.8612], ["O", 0.4774, 0.3425, 0.9103], ["O", 0.1194, 0.3255, 0.9576], ["O", 0.8171, 0.1186, 0.9603], ["O", 0.5126, 0.6814, 0.8569], ["Al", 0.8565, 0.3817, 0.7398], ["Al", 0.6924, 0.331, 0.8455], ["Al", 0.5204, 0.5016, 0.7234], ["O", 0.8465, 0.7083, 0.6542], ["O", 0.3933, 0.1707, 0.9598], ["O", 0.0735, 0.0505, 0.7363], ["Al", 0.4543, 0.3062, 0.6731], ["O", 0.9964, 0.6177, 0.9092], ["O", 0.1776, 0.0074, 0.9147], ["Al", 0.5318, 0.3376, 0.9461], ["O", 0.0772, 0.7866, 0.8688], ["O", 0.7718, 0.2016, 0.8059], ["O", 0.6253, 0.6386, 0.7013], ["O", 0.8656, 0.7241, 0.9618], ["Al", 0.3842, 0.7235, 0.8455], ["O", 0.2831, 0.6148, 0.6555], ["O", 0.4205, 0.0552, 0.7145], ["O", 0.6583, 0.3689, 0.8087], ["O", 0.5768, 0.1538, 0.8586], ["O", 0.4632, 0.9023, 0.8568], ["O", 0.8341, 0.3574, 0.701], ["O", 0.1552, 0.0634, 0.7953], ["Al", 0.5466, 0.0171, 0.8879], ["Al", 0.8685, 0.4711, 0.9331], ["Al", 0.9524, 0.3123, 0.6807], ["O", 0.9442, 0.364, 0.9186], ["Al", 0.2909, 0.4742, 0.6751], ["O", 0.1451, 0.3164, 0.6551], ["Al", 0.5932, 0.764, 0.8901], ["O", 0.6381, 0.6151, 0.8113], ["O", 0.1977, 0.8525, 0.7583], ["O", 0.6673, 0.2554, 0.752], ["Al", 0.3185, 0.0013, 0.9348], ["Al", 0.2572, 0.2345, 0.7787], ["O", 0.6683, 0.3946, 0.6567], ["O", 0.7557, 0.5261, 0.9148], ["Ga", 0.6953, 0.6768, 0.9445], ["O", 0.7595, 0.6402, 0.8655], ["Al", 0.7437, 0.7553, 0.678], ["Al", 0.2322, 0.0863, 0.7204], ["Ga", 0.2761, 0.9903, 0.7873], ["Al", 0.9117, 0.0203, 0.8768], ["Al", 0.162, 0.6475, 0.6803], ["Al", 0.0023, 0.6928, 0.7749], ["O", 0.0008, 0.7759, 0.8106], ["O", 0.0762, 0.3557, 0.8148], ["O", 0.2291, 0.5878, 0.9112], ["O", 0.2678, 0.2144, 0.6926], ["Al", 0.1604, 0.6883, 0.8926], ["Ga", 0.4254, 0.7123, 0.7722], ["Al", 0.7307, 0.7356, 0.7833], ["Al", 0.6182, 0.5009, 0.891], ["O", 0.8956, 0.8457, 0.6999]]}, "structure_after_r2scan": {"lattice_angstrom": [[9.567, 5.524, 0.0], [-9.567, 5.524, 0.0], [0.0, 0.0, 45.571]], "sites_fractional": [["Ga", 0.9955, 0.492, 0.6135], ["Ga", 0.1647, 0.8281, 0.613], ["Ga", 0.0017, 0.9973, 0.6154], ["Ga", 0.1627, 0.329, 0.6144], ["Ga", 0.3268, 0.6615, 0.6162], ["Ga", 0.3361, 0.159, 0.6157], ["Ga", 0.4877, 0.4895, 0.6172], ["Ga", 0.6652, 0.8321, 0.6156], ["Ga", 0.4964, 0.9981, 0.6161], ["Ga", 0.6672, 0.3407, 0.6179], ["Ga", 0.8306, 0.6679, 0.6149], ["Ga", 0.8293, 0.1651, 0.6163], ["N", 0.1624, 0.6597, 0.6007], ["N", 0.3322, 0.9947, 0.6004], ["N", 0.1705, 0.1653, 0.602], ["N", 0.3285, 0.497, 0.6014], ["N", 0.4963, 0.8295, 0.6025], ["N", 0.4979, 0.331, 0.602], ["N", 0.6571, 0.6599, 0.6031], ["N", 0.8335, 0.999, 0.602], ["N", 0.6634, 0.1689, 0.6029], ["N", 0.8335, 0.5028, 0.6011], ["N", 0.9992, 0.832, 0.6005], ["N", 0.9958, 0.3258, 0.6006], ["Ga", 0.1664, 0.6656, 0.5583], ["Ga", 0.3338, 0.9999, 0.5582], ["Ga", 0.1677, 0.1666, 0.5589], ["Ga", 0.3332, 0.5, 0.5588], ["Ga", 0.4992, 0.8328, 0.5592], ["Ga", 0.5002, 0.3334, 0.5592], ["Ga", 0.6647, 0.6653, 0.5594], ["Ga", 0.8338, 0.0004, 0.559], ["Ga", 0.6662, 0.1677, 0.5596], ["Ga", 0.833, 0.5003, 0.5587], ["Ga", 0.9999, 0.8333, 0.5582], ["Ga", 0.9993, 0.3319, 0.5582], ["N", 0.0, 0.5, 0.5447], ["N", 0.1667, 0.8333, 0.5447], ["N", 0.0, 0.0, 0.5447], ["N", 0.1667, 0.3333, 0.5447], ["N", 0.3333, 0.6667, 0.5447], ["N", 0.3333, 0.1667, 0.5447], ["N", 0.5, 0.5, 0.5447], ["N", 0.6667, 0.8333, 0.5447], ["N", 0.5, 0.0, 0.5447], ["N", 0.6667, 0.3333, 0.5447], ["N", 0.8333, 0.6667, 0.5447], ["N", 0.8333, 0.1667, 0.5447], ["Ga", 0.0, 0.5, 0.5017], ["Ga", 0.1667, 0.8333, 0.5017], ["Ga", 0.0, 0.0, 0.5017], ["Ga", 0.1667, 0.3333, 0.5017], ["Ga", 0.3333, 0.6667, 0.5017], ["Ga", 0.3333, 0.1667, 0.5017], ["Ga", 0.5, 0.5, 0.5017], ["Ga", 0.6667, 0.8333, 0.5017], ["Ga", 0.5, 0.0, 0.5017], ["Ga", 0.6667, 0.3333, 0.5017], ["Ga", 0.8333, 0.6667, 0.5017], ["Ga", 0.8333, 0.1667, 0.5017], ["N", 0.1667, 0.6667, 0.4877], ["N", 0.3333, 1.0, 0.4877], ["N", 0.1667, 0.1667, 0.4877], ["N", 0.3333, 0.5, 0.4877], ["N", 0.5, 0.8333, 0.4877], ["N", 0.5, 0.3333, 0.4877], ["N", 0.6667, 0.6667, 0.4877], ["N", 0.8333, 1.0, 0.4877], ["N", 0.6667, 0.1667, 0.4877], ["N", 0.8333, 0.5, 0.4877], ["N", 0.0, 0.8333, 0.4877], ["N", 1.0, 0.3333, 0.4877], ["Ga", 0.1667, 0.6667, 0.4447], ["Ga", 0.3333, 1.0, 0.4447], ["Ga", 0.1667, 0.1667, 0.4447], ["Ga", 0.3333, 0.5, 0.4447], ["Ga", 0.5, 0.8333, 0.4447], ["Ga", 0.5, 0.3333, 0.4447], ["Ga", 0.6667, 0.6667, 0.4447], ["Ga", 0.8333, 1.0, 0.4447], ["Ga", 0.6667, 0.1667, 0.4447], ["Ga", 0.8333, 0.5, 0.4447], ["Ga", 0.0, 0.8333, 0.4447], ["Ga", 1.0, 0.3333, 0.4447], ["N", 0.0, 0.5, 0.4307], ["N", 0.1667, 0.8333, 0.4307], ["N", 0.0, 0.0, 0.4307], ["N", 0.1667, 0.3333, 0.4307], ["N", 0.3333, 0.6667, 0.4307], ["N", 0.3333, 0.1667, 0.4307], ["N", 0.5, 0.5, 0.4307], ["N", 0.6667, 0.8333, 0.4307], ["N", 0.5, 0.0, 0.4307], ["N", 0.6667, 0.3333, 0.4307], ["N", 0.8333, 0.6667, 0.4307], ["N", 0.8333, 0.1667, 0.4307], ["Ga", 0.0, 0.5, 0.3877], ["Ga", 0.1667, 0.8333, 0.3877], ["Ga", 0.0, 0.0, 0.3877], ["Ga", 0.1667, 0.3333, 0.3877], ["Ga", 0.3333, 0.6667, 0.3877], ["Ga", 0.3333, 0.1667, 0.3877], ["Ga", 0.5, 0.5, 0.3877], ["Ga", 0.6667, 0.8333, 0.3877], ["Ga", 0.5, 0.0, 0.3877], ["Ga", 0.6667, 0.3333, 0.3877], ["Ga", 0.8333, 0.6667, 0.3877], ["Ga", 0.8333, 0.1667, 0.3877], ["N", 0.1667, 0.6667, 0.3737], ["N", 0.3333, 1.0, 0.3737], ["N", 0.1667, 0.1667, 0.3737], ["N", 0.3333, 0.5, 0.3737], ["N", 0.5, 0.8333, 0.3737], ["N", 0.5, 0.3333, 0.3737], ["N", 0.6667, 0.6667, 0.3737], ["N", 0.8333, 1.0, 0.3737], ["N", 0.6667, 0.1667, 0.3737], ["N", 0.8333, 0.5, 0.3737], ["N", 0.0, 0.8333, 0.3737], ["N", 1.0, 0.3333, 0.3737], ["H", 0.3333, 1.0, 0.3513], ["H", 0.1667, 0.1667, 0.3513], ["H", 0.3333, 0.5, 0.3513], ["H", 0.5, 0.8333, 0.3513], ["H", 0.6667, 0.6667, 0.3513], ["H", 0.6667, 0.1667, 0.3513], ["H", 0.8333, 0.5, 0.3513], ["H", 0.0, 0.8333, 0.3513], ["H", 1.0, 0.3333, 0.3513], ["Ga", 0.0016, 0.5062, 0.0014], ["Ga", 0.1682, 0.8404, 0.0], ["Ga", 0.0025, 0.0038, 0.0014], ["Ga", 0.1654, 0.3362, 0.9984], ["Ga", 0.3332, 0.6674, 0.001], ["Ga", 0.3401, 0.1672, 0.999], ["Ga", 0.5074, 0.5032, 0.0006], ["Ga", 0.6696, 0.8361, 0.9995], ["Ga", 0.4991, 0.9965, 0.9989], ["Ga", 0.675, 0.3381, 0.9986], ["Ga", 0.8393, 0.6747, 0.0019], ["Ga", 0.8309, 0.1647, 0.0005], ["N", 0.1683, 0.6731, 0.0146], ["N", 0.338, 0.0019, 0.0142], ["N", 0.1734, 0.1729, 0.0127], ["N", 0.3348, 0.4982, 0.013], ["N", 0.5022, 0.8325, 0.0142], ["N", 0.5057, 0.3346, 0.0138], ["N", 0.6698, 0.6718, 0.0146], ["N", 0.8346, 0.001, 0.0149], ["N", 0.6659, 0.1671, 0.013], ["N", 0.8347, 0.5047, 0.0145], ["N", 0.0048, 0.8403, 0.0157], ["N", 0.9988, 0.3344, 0.0138], ["Ga", 0.1669, 0.6683, 0.0571], ["Ga", 0.3342, 0.0002, 0.0567], ["Ga", 0.1684, 0.1682, 0.0563], ["Ga", 0.3333, 0.4992, 0.0565], ["Ga", 0.5006, 0.8335, 0.0568], ["Ga", 0.5009, 0.3331, 0.0565], ["Ga", 0.667, 0.6679, 0.0571], ["Ga", 0.8331, 0.9996, 0.0572], ["Ga", 0.666, 0.1667, 0.0563], ["Ga", 0.8329, 0.5002, 0.0571], ["Ga", 0.001, 0.8343, 0.0576], ["Ga", 0.9999, 0.3332, 0.0568], ["N", 0.0, 0.5, 0.071], ["N", 0.1667, 0.8333, 0.071], ["N", 0.0, 0.0, 0.071], ["N", 0.1667, 0.3333, 0.071], ["N", 0.3333, 0.6667, 0.071], ["N", 0.3333, 0.1667, 0.071], ["N", 0.5, 0.5, 0.071], ["N", 0.6667, 0.8333, 0.071], ["N", 0.5, 0.0, 0.071], ["N", 0.6667, 0.3333, 0.071], ["N", 0.8333, 0.6667, 0.071], ["N", 0.8333, 0.1667, 0.071], ["Ga", 0.0, 0.5, 0.114], ["Ga", 0.1667, 0.8333, 0.114], ["Ga", 0.0, 0.0, 0.114], ["Ga", 0.1667, 0.3333, 0.114], ["Ga", 0.3333, 0.6667, 0.114], ["Ga", 0.3333, 0.1667, 0.114], ["Ga", 0.5, 0.5, 0.114], ["Ga", 0.6667, 0.8333, 0.114], ["Ga", 0.5, 0.0, 0.114], ["Ga", 0.6667, 0.3333, 0.114], ["Ga", 0.8333, 0.6667, 0.114], ["Ga", 0.8333, 0.1667, 0.114], ["N", 0.1667, 0.6667, 0.128], ["N", 0.3333, 1.0, 0.128], ["N", 0.1667, 0.1667, 0.128], ["N", 0.3333, 0.5, 0.128], ["N", 0.5, 0.8333, 0.128], ["N", 0.5, 0.3333, 0.128], ["N", 0.6667, 0.6667, 0.128], ["N", 0.8333, 1.0, 0.128], ["N", 0.6667, 0.1667, 0.128], ["N", 0.8333, 0.5, 0.128], ["N", 0.0, 0.8333, 0.128], ["N", 1.0, 0.3333, 0.128], ["Ga", 0.1667, 0.6667, 0.171], ["Ga", 0.3333, 1.0, 0.171], ["Ga", 0.1667, 0.1667, 0.171], ["Ga", 0.3333, 0.5, 0.171], ["Ga", 0.5, 0.8333, 0.171], ["Ga", 0.5, 0.3333, 0.171], ["Ga", 0.6667, 0.6667, 0.171], ["Ga", 0.8333, 1.0, 0.171], ["Ga", 0.6667, 0.1667, 0.171], ["Ga", 0.8333, 0.5, 0.171], ["Ga", 0.0, 0.8333, 0.171], ["Ga", 1.0, 0.3333, 0.171], ["N", 0.0, 0.5, 0.185], ["N", 0.1667, 0.8333, 0.185], ["N", 0.0, 0.0, 0.185], ["N", 0.1667, 0.3333, 0.185], ["N", 0.3333, 0.6667, 0.185], ["N", 0.3333, 0.1667, 0.185], ["N", 0.5, 0.5, 0.185], ["N", 0.6667, 0.8333, 0.185], ["N", 0.5, 0.0, 0.185], ["N", 0.6667, 0.3333, 0.185], ["N", 0.8333, 0.6667, 0.185], ["N", 0.8333, 0.1667, 0.185], ["Ga", 0.0, 0.5, 0.228], ["Ga", 0.1667, 0.8333, 0.228], ["Ga", 0.0, 0.0, 0.228], ["Ga", 0.1667, 0.3333, 0.228], ["Ga", 0.3333, 0.6667, 0.228], ["Ga", 0.3333, 0.1667, 0.228], ["Ga", 0.5, 0.5, 0.228], ["Ga", 0.6667, 0.8333, 0.228], ["Ga", 0.5, 0.0, 0.228], ["Ga", 0.6667, 0.3333, 0.228], ["Ga", 0.8333, 0.6667, 0.228], ["Ga", 0.8333, 0.1667, 0.228], ["N", 0.1667, 0.6667, 0.242], ["N", 0.3333, 1.0, 0.242], ["N", 0.1667, 0.1667, 0.242], ["N", 0.3333, 0.5, 0.242], ["N", 0.5, 0.8333, 0.242], ["N", 0.5, 0.3333, 0.242], ["N", 0.6667, 0.6667, 0.242], ["N", 0.8333, 1.0, 0.242], ["N", 0.6667, 0.1667, 0.242], ["N", 0.8333, 0.5, 0.242], ["N", 0.0, 0.8333, 0.242], ["N", 1.0, 0.3333, 0.242], ["H", 0.3333, 1.0, 0.2644], ["H", 0.1667, 0.1667, 0.2644], ["H", 0.3333, 0.5, 0.2644], ["H", 0.5, 0.8333, 0.2644], ["H", 0.6667, 0.6667, 0.2644], ["H", 0.6667, 0.1667, 0.2644], ["H", 0.8333, 0.5, 0.2644], ["H", 0.0, 0.8333, 0.2644], ["H", 1.0, 0.3333, 0.2644], ["O", 0.52, 0.8515, 0.9121], ["O", 0.841, 0.3602, 0.8581], ["O", 0.2561, 0.8923, 0.8216], ["O", 0.8669, 0.7666, 0.7623], ["Al", 0.4532, 0.2207, 0.8826], ["O", 0.3455, 0.4828, 0.7137], ["Al", 0.6562, 0.9991, 0.6713], ["O", 0.9988, 0.5163, 0.9615], ["O", 0.5648, 0.3805, 0.8618], ["O", 0.9665, 0.4524, 0.6533], ["O", 0.9712, 0.3262, 0.7453], ["O", 0.3677, 0.3424, 0.8011], ["Al", 0.6416, 0.9285, 0.7426], ["Al", 0.6328, 0.2203, 0.79], ["O", 0.8862, 0.8203, 0.9132], ["Al", 0.8442, 0.4856, 0.6748], ["O", 0.3806, 0.1446, 0.6552], ["Al", 0.8875, 0.6864, 0.8919], ["O", 0.6703, 0.8365, 0.9578], ["O", 0.6793, 0.8571, 0.6565], ["O", 0.1662, 0.8953, 0.9616], ["O", 0.6939, 0.3566, 0.9572], ["O", 0.495, 0.9599, 0.9589], ["Ga", 0.1577, 0.5236, 0.798], ["Al", 0.6907, 0.7367, 0.8418], ["O", 0.1271, 0.4777, 0.6975], ["O", 0.7007, 0.0991, 0.9064], ["Al", 0.8636, 0.2393, 0.891], ["O", 0.1652, 0.2921, 0.7539], ["O", 0.6429, 0.9776, 0.7077], ["Al", 0.5028, 0.2175, 0.7327], ["Al", 0.4109, 0.028, 0.838], ["O", 0.8267, 0.0055, 0.7487], ["O", 0.7925, 0.8581, 0.8119], ["Al", 0.0917, 0.157, 0.676], ["Al", 0.0169, 0.8881, 0.9414], ["O", 0.3377, 0.1655, 0.7528], ["O", 0.4534, 0.0983, 0.909], ["O", 0.8897, 0.1641, 0.8579], ["O", 0.0048, 0.0253, 0.9607], ["O", 0.0358, 0.0044, 0.6552], ["O", 0.5803, 0.5222, 0.7606], ["O", 0.0661, 0.6197, 0.8018], ["O", 0.1976, 0.6685, 0.8565], ["O", 0.2764, 0.8415, 0.9156], ["Al", 0.0157, 0.8252, 0.6769], ["Al", 0.3302, 0.9611, 0.6764], ["O", 0.4625, 0.8899, 0.7544], ["O", 0.1804, 0.825, 0.653], ["Al", 0.9861, 0.1712, 0.7399], ["O", 0.9046, 0.5444, 0.7534], ["O", 0.5179, 0.352, 0.7096], ["O", 0.7381, 0.8792, 0.8708], ["O", 0.8099, 0.1579, 0.6573], ["Al", 0.1055, 0.7362, 0.8325], ["Ga", 0.9824, 0.9364, 0.8162], ["Al", 0.6546, 0.9888, 0.9412], ["O", 0.4159, 0.4372, 0.6566], ["O", 0.987, 0.1905, 0.7001], ["O", 0.3471, 0.672, 0.8095], ["O", 0.0226, 0.0011, 0.8556], ["Al", 0.5417, 0.4455, 0.7973], ["Al", 0.1448, 0.9755, 0.8759], ["O", 0.9913, 0.6491, 0.6866], ["O", 0.2911, 0.7916, 0.6997], ["Al", 0.979, 0.1571, 0.9445], ["Al", 0.9025, 0.8976, 0.7369], ["Al", 0.354, 0.7529, 0.9323], ["Al", 0.9005, 0.278, 0.8299], ["Al", 0.1135, 0.4784, 0.9395], ["O", 0.4583, 0.0932, 0.7999], ["O", 0.954, 0.1331, 0.9073], ["O", 0.5844, 0.6349, 0.9099], ["Al", 0.3248, 0.8815, 0.7324], ["O", 0.1699, 0.9411, 0.6974], ["O", 0.4946, 0.9807, 0.657], ["O", 0.2972, 0.638, 0.962], ["O", 0.5574, 0.5065, 0.9616], ["O", 0.5977, 0.7707, 0.7626], ["Al", 0.178, 0.4397, 0.734], ["O", 0.2433, 0.5769, 0.7598], ["O", 0.3113, 0.0892, 0.8609], ["O", 0.4702, 0.3465, 0.91], ["O", 0.1144, 0.3276, 0.9572], ["O", 0.8143, 0.123, 0.9602], ["O", 0.5027, 0.6869, 0.8571], ["Al", 0.8488, 0.3818, 0.7399], ["Al", 0.6806, 0.3361, 0.8451], ["Al", 0.5189, 0.5103, 0.724], ["O", 0.8462, 0.7194, 0.654], ["O", 0.3868, 0.1761, 0.9592], ["O", 0.0629, 0.0492, 0.7373], ["Al", 0.4239, 0.2987, 0.6757], ["O", 0.9915, 0.628, 0.9109], ["O", 0.1593, 0.0025, 0.914], ["Al", 0.5288, 0.3431, 0.9454], ["O", 0.0648, 0.7888, 0.8692], ["O", 0.7615, 0.2031, 0.8057], ["O", 0.6199, 0.642, 0.7006], ["O", 0.8647, 0.7231, 0.9627], ["Al", 0.3739, 0.728, 0.846], ["O", 0.2813, 0.617, 0.6557], ["O", 0.4117, 0.0557, 0.7138], ["O", 0.6475, 0.3696, 0.808], ["O", 0.5658, 0.1595, 0.8587], ["O", 0.4522, 0.9071, 0.8575], ["O", 0.8331, 0.3599, 0.7009], ["O", 0.1439, 0.0623, 0.7953], ["Al", 0.5368, 0.022, 0.8885], ["Al", 0.8634, 0.4753, 0.9332], ["Al", 0.9508, 0.3146, 0.6806], ["O", 0.9396, 0.3708, 0.9177], ["Al", 0.2841, 0.4768, 0.6761], ["O", 0.1367, 0.316, 0.6557], ["Al", 0.5863, 0.7682, 0.89], ["O", 0.6211, 0.6119, 0.8125], ["O", 0.1882, 0.8542, 0.7581], ["O", 0.6574, 0.2565, 0.7516], ["Al", 0.3061, 0.0067, 0.9341], ["Al", 0.2443, 0.2302, 0.778], ["O", 0.6822, 0.4072, 0.6557], ["O", 0.747, 0.5228, 0.9135], ["Ga", 0.703, 0.6886, 0.9424], ["O", 0.7513, 0.645, 0.8654], ["Al", 0.7405, 0.7604, 0.678], ["Al", 0.2189, 0.0812, 0.7212], ["Ga", 0.2647, 0.9886, 0.7877], ["Al", 0.9013, 0.0287, 0.8753], ["Al", 0.157, 0.6491, 0.6796], ["Al", 0.9891, 0.6916, 0.7752], ["O", 0.9905, 0.7767, 0.8106], ["O", 0.0667, 0.3593, 0.815], ["O", 0.2235, 0.5945, 0.9115], ["O", 0.2522, 0.2115, 0.6941], ["Al", 0.1531, 0.6942, 0.8933], ["Ga", 0.4155, 0.7192, 0.7726], ["Al", 0.7049, 0.7137, 0.7809], ["Al", 0.6089, 0.5048, 0.8903], ["O", 0.8894, 0.849, 0.7005]]}, "definitions": "The barrier for holes is the channel's valence edge less the insulator's, and that for electrons is the insulator's conduction edge less the channel's. By our own rule, the glass's valence edge passes over one filled level for every 20 anions, which in oxides usually puts it 0.2 to 0.7 eV under the highest, and with nitrogen can put it further. Its conduction edge passes over up to as many empty levels that are spread over fewer than ten atoms.", "run_times": ["r²SCAN and HSE06 on the channel's crystal (4 atoms): 11 s on 16 vCPUs (Intel Xeon).", "melt, quench and vibrations of the glass with PET-MAD, 6 runs (125 atoms): 2,882 to 3,469 s each on 4 vCPUs (AMD EPYC).", "r²SCAN relaxation of the glass in the DFT code, 6 runs (125 atoms): 82 to 259 s each on 16 vCPUs (AMD EPYC).", "levels of the glass in the DFT code, once with HSE06 and twice with dielectric-dependent PBE0, 6 runs (125 atoms): 186 to 327 s each on 16 vCPUs (AMD EPYC).", "melt and quench of the insulator on the channel with PET-MAD, 10 runs (307 atoms): 750 to 2,864 s each on 16 vCPUs (AMD EPYC, Intel Xeon).", "r²SCAN relaxation of the stack in the DFT code, 10 runs (397 atoms): 287 to 621 s each on 16 vCPUs (AMD EPYC, Intel Xeon)."]}